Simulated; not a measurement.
{"formula": "C6H10N6O4", "space_group": "P-1", "property": "refractive index and optical absorption", "method": {"name": "r²SCAN+rVV10 by independent particles, moved to HSE06's gap, without excitons, local fields, phonons or spin–orbit coupling", "program": "dft", "known_error": "In our tests on three crystals of molecules or rare-gas atoms the refractive index was 6 to 9% too high, partly because their relaxed cells are denser than the measured ones."}, "notes": ["Local fields, which are strong in a molecule or a molecular ion, would lower the index most along its bonds, and can halve the birefringence, though they hardly changed a carbonate's.", "The onsets rest on HSE06's gap, which is too narrow in such crystals, and leave out excitons, which lower a real edge and so take back much of that error, or reverse it. In our two tests, that gap lay 0.3 and 0.4 eV above the measured edge of absorption.", "Coordinates of k are in the reciprocal axes of the conventional cell.", "The remaining notes are on the crystal's structure and ground state.", "In a crystal of molecules, the gap in r²SCAN+rVV10 was typically 35 to 45% narrower than by G₀W₀ in our tests."], "structure": {"cell": {"a": 5.112, "b": 7.239, "c": 12.979, "alpha": 104.48, "beta": 95.85, "gamma": 105.57}, "sites": [["C", "2i", 0.0091, 0.1644, 0.1845], ["C", "2i", 0.0821, 0.7874, 0.9799], ["C", "2i", 0.2257, 0.672, 0.4443], ["C", "2i", 0.3012, 0.7356, 0.3465], ["C", "2i", 0.3455, 0.3797, 0.1221], ["C", "2i", 0.4571, 0.7147, 0.5386], ["H", "2i", 0.0836, 0.1132, 0.332], ["H", "2i", 0.0754, 0.7453, 0.4746], ["H", "2i", 0.1088, 0.5129, 0.4181], ["H", "2i", 0.2073, 0.7705, 0.1312], ["H", "2i", 0.2431, 0.0146, 0.7447], ["H", "2i", 0.2665, 0.4599, 0.7907], ["H", "2i", 0.3322, 0.436, 0.9201], ["H", "2i", 0.3414, 0.1473, 0.569], ["H", "2i", 0.4043, 0.3203, 0.2731], ["H", "2i", 0.4543, 0.9263, 0.0783], ["O", "2i", 0.1304, 0.6935, 0.2643], ["O", "2i", 0.3054, 0.1694, 0.4616], ["O", "2i", 0.3996, 0.6359, 0.6118], ["O", "2i", 0.4397, 0.1629, 0.647], ["N", "2i", 0.0542, 0.9182, 0.7378], ["N", "2i", 0.1729, 0.8762, 0.9045], ["N", "2i", 0.1729, 0.3392, 0.0299], ["N", "2i", 0.2612, 0.8301, 0.0704], ["N", "2i", 0.2697, 0.2917, 0.2001], ["N", "2i", 0.4045, 0.4919, 0.8595]], "relaxed_in": "r²SCAN+rVV10", "starting_structure": "a measured one from the Crystallography Open Database"}, "values": {"refractive_index_at_long_wavelengths": 1.7, "electronic_permittivity": 2.91, "refractive_index_at_589_nm": 1.73, "refractive_index_at_589_nm_by_polarisation": {"at 35° from b": 1.46, "at 50° from c": 1.83, "at 44° from c": 1.88}, "birefringence_at_long_wavelengths": 0.385, "birefringence_at_589_nm": 0.414, "abbe_number": 36, "onset_of_direct_absorption_at_1_per_μm_eV": 5.68, "onset_above_band_gap_eV": 0.05, "onset_of_direct_absorption_at_10_per_μm_eV": 5.72, "direct_absorption_at_589_nm_per_μm": 0, "efficiency_of_an_ideal_solar_cell_0.5_μm_thick_by_direct_absorption_percent": 0.0}, "ground_state": {"method": "r²SCAN+rVV10", "program": "dft", "energy_above_hull_meV_per_atom": 60, "magnetic_order": "none"}, "notes_on_the_results": {"notes": ["Every transition is moved up by 0.95 eV, which makes the least direct gap 5.68 eV, as in HSE06. The band gap in HSE06 is 5.63 eV, and without phonons nothing is absorbed between the two.", "The transition across r²SCAN+rVV10's least direct gap, at the zone-boundary point k = (0, 0.5, 0), is allowed: its Kane energy 2|p|²/m is 1.06 eV, as a mean over polarisations.", "Some polarisation reaches 1 per μm at 5.68 eV, and at 5.89 eV all of them do, a spread of 0.22 eV. The first polarisation lies at 52° from a and the last at 36° from b, 81° apart.", "Up to 13 eV, the mean ε₂, smoothed by 0.1 eV, has peaks of 5.3 at 6.1 eV, 1.7 at 8.1 eV and 1.6 at 9.6 eV.", "The remaining notes are on the crystal's structure and ground state.", "Its volume ends 7% smaller than in the measured structure from which it began. The calculation leaves out thermal and zero-point expansion."]}, "run_times": {"this_property": ["HSE06 single point with band energies (52 atoms, 18 k-points, bands at 7 k-points): 24 s on 16 vCPUs (AMD EPYC).", "r²SCAN+rVV10 single point with independent-particle optics (52 atoms, 48 k-points, 24-point k-mesh for the optics, 203 bands, k·p interpolation between the k-points): 34 s on 16 vCPUs (AMD EPYC).", "r²SCAN+rVV10 single point with independent-particle optics (52 atoms, 48 k-points, 1 k-point for the optics, 80 empty bands): 19 s on 16 vCPUs (AMD EPYC).", "Together these used 21 vCPU-minutes."]}}